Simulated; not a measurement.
{"formula": "Pt3AgZn4", "space_group": "Pmmm", "property": "electric field gradients and quadrupole couplings", "method": {"name": "r²SCAN", "program": "dft", "known_error": "These runs use's own PAW data, which differ from the ground state's."}, "notes": ["The gradients are for atoms at rest. Vzz is the tensor's principal value of largest size. A coupling is the size of eQVzz/h, for the isotope's tabulated quadrupole moment Q (Stone, IAEA, INDC(NDS)-0833, 2021). A site's number counts its element's sites in the structure's order.", "Spin–orbit coupling is left out, which can move the gradients at and beside Pt. In our tests it moved some heavy elements' by next to nothing, and Bi's in Bi₂Se₃ by over half."], "caution": "Some of these results are doubtful; see the notes after them.", "structure": {"cell": {"a": 2.865, "b": 4.481, "c": 9.027}, "sites": [["Pt", "1a", 0, 0, 0], ["Pt", "2r", 0, 0.5, 0.2573], ["Ag", "1c", 0, 0, 0.5], ["Zn", "1f", 0.5, 0.5, 0], ["Zn", "1h", 0.5, 0.5, 0.5], ["Zn", "2s", 0.5, 0, 0.2405]], "relaxed_in": "r²SCAN", "starting_structure": "a calculated one from the Alexandria database"}, "values": {"sites": {"Pt1": {"Vzz_1e21_V_per_m2": -13.7, "asymmetry": 0.06, "Vzz_axis": "along a (towards a neighbouring Pt)"}, "Pt2": {"Vzz_1e21_V_per_m2": -13.3, "asymmetry": 0.11, "Vzz_axis": "along a (towards a neighbouring Pt)"}, "Ag": {"Vzz_1e21_V_per_m2": 1.55, "asymmetry": 0.27}, "Zn1": {"Vzz_1e21_V_per_m2": -1.83, "asymmetry": 0.06, "isotope": "67Zn", "quadrupole_coupling_size_MHz": 5.41, "highest_NQR_line_MHz": 1.62}, "Zn2": {"Vzz_1e21_V_per_m2": -5.58, "asymmetry": 0.74, "isotope": "67Zn", "quadrupole_coupling_size_MHz": 16.5, "highest_NQR_line_MHz": 4.55}, "Zn3": {"Vzz_1e21_V_per_m2": -2.18, "asymmetry": 0.33, "isotope": "67Zn", "quadrupole_coupling_size_MHz": 6.43, "highest_NQR_line_MHz": 1.89}}}, "ground_state": {"method": "r²SCAN", "program": "dft", "energy_above_hull_meV_per_atom": 47, "magnetic_order": "none"}, "notes_on_the_results": {"notes": ["By Löwdin's projections in the DFT code, Pt1's d orbitals hold 9.35 electrons, and dxy + dx²−y² − (dxz + dyz)/2 − dz² is +0.07, with z along the axis of Vzz; Pt2's d orbitals hold 9.34 electrons, and dxy + dx²−y² − (dxz + dyz)/2 − dz² is +0.09, with z along the axis of Vzz. These counts move charge from anions to cations, so they compare only between sites with like neighbours, and to about 0.03 electron. A positive imbalance makes Vzz more positive, but uneven p orbitals, which aren't counted, often outweigh it.", "The gradient at Pt1 and Pt2 is what is left of large parts that cancel.", "At Ag, Zn1, Zn2 and Zn3, a coarser mesh of k-points may change the gradient by up to a quarter, or by 0.04 × 10²¹ V/m² where it is small.", "We haven't compared a gradient at Pt1 and Pt2 with measurement, so the known error doesn't cover it."]}, "run_times": {"this_property": ["r²SCAN single point with electric field gradients (8 atoms, 3,388 k-points): 1.7 min on 4 vCPUs (Intel Xeon).", "r²SCAN single point with electric field gradients on a coarser k-mesh as a check (8 atoms, 1,500 k-points): 33 s on 4 vCPUs (Intel Xeon).", "r²SCAN single point (8 atoms, 756 k-points): 39 s on 4 vCPUs (AMD EPYC).", "Together these used 11 vCPU-minutes."]}}